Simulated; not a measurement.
{"formula": "FeRh6Pt", "space_group": "P-6m2", "property": "altermagnetism and spin splitting", "method": {"name": "r²SCAN", "program": "dft", "known_error": "Its classing of a given order agreed with a second analysis for all 137 antiferromagnets in our tests, so it is as sure as the calculated order and structure."}, "notes": ["These values belong to the calculated collinear order, which may well not be the real one, and another order would have others.", "The values leave out spin–orbit coupling.", "The remaining notes are on the crystal's structure and ground state.", "r²SCAN puts the magnetic metals Cr, Fe and Co too low in energy beside many of their compounds, so one that has been made can seem unstable, most of all where that element is among its competing phases.", "r²SCAN can give a metal moments that are too large, or that the real one lacks, and can choose the wrong order."], "caution": "The crystal's structure or ground state is in some doubt; see the notes after the results.", "values": {"is_altermagnet": false, "largest_spin_moment_within_a_sphere_μB": 3.49}, "structure": {"cell": {"a": 5.401, "c": 4.387}, "sites": [["Fe", "1a", 0, 0, 0], ["Rh", "3j", 0.4999, 0.5001, 0], ["Rh", "3k", 0.8325, 0.1675, 0.5], ["Pt", "1d", "1/3", "2/3", 0.5]], "relaxed_in": "r²SCAN", "starting_structure": "a calculated one from the Alexandria database"}, "ground_state": {"method": "r²SCAN", "program": "dft", "energy_above_hull_meV_per_atom": 61, "magnetic_order": "antiferromagnetic", "kind_of_order_is_decided_in_this_method": false}, "notes_on_the_results": {"notes": ["In the calculated order, spins are parallel out to 4.39 Å, and opposed in 2/3 of the Fe–Fe pairs at 5.40 Å and in 2/3 at 6.96 Å. The real crystal's pattern can be another.", "It isn't an altermagnet, since a translation takes one spin's atoms to the other's, which makes the two spins' bands the same at every k-point. None of the orders that were searched is one.", "The remaining notes are on the crystal's structure and ground state.", "The magnetic order is undecided, since the lowest states are too close to rank with confidence."]}}